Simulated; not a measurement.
{"material": "amorphous As₁₃Se₅₆S₃₁", "family": "infrared chalcogenide glasses", "design": {"base": "Se", "second": "As", "second_percent": 13, "third": "S", "third_percent": 31, "fourth": null, "fourth_percent": 0}, "nominal_atomic_percent": {"As": 13.0, "S": 31.0, "Se": 56.0}, "method": "One cell of this glass, which learned potentials quenched from the melt and DFT then relaxed. One cell's values scatter about the glass's. The melts were cooled under a load, which was chosen to bring six trial glasses near their measured densities. So fast a quench leaves more disorder than a real glass has, and the composition may really crystallise or unmix. VASP then calculated the cells in r²SCAN+rVV10 at one k-point, without spin. A cell counts as relaxed if no force is over 0.15 eV/Å. A learned potential proposes how the ions follow a strain or a field, and directions in which it slides are pinned. That can leave one cell's modulus a fifth too high. The moduli are Voigt's averages, an upper bound. Neighbours are counted within 0.4 Å of the sum of their covalent radii but not across four-membered rings, and their means are over the atoms. The mean bond length averages each kind of bond's median. The formation energy is from the elements' crystals and molecules, whose runs had their own cutoff and k-meshes, with no correction. The electrons' responses are plain r²SCAN's. The spectrum is of independent electrons on a finer mesh, with the empty bands raised by HSE06's shift. Tauc's line is fitted where α is 100,000 to 400,000 per cm. The index is at 1550 nm, from that spectrum alone. The index leaves out the defects' absorption, below the Tauc gap or under 0.25 eV in r²SCAN. A nearly gapless cell's index can be a fifth from the others'.", "check_against_measurements": {"summary": "Against measurements on chalcogenide films and glasses, this method's mean error, and its root-mean-square error in a change, were: density 3% low and 4% (32 cases, and 1 with no value); Young's modulus 14% low and 20% (32 cases); index 7% high and 11% (18 cases); dielectric constant κ 4% high and 24% (8 cases, and 2 with no value); Tauc gap 22% low and 29% (27 cases). Over amorphous materials of all sorts, they were 1% high and 2% for 50 bond lengths, and 1% high and 13% for 53 coordination numbers. Between like materials the Tauc gap did no better than predicting no change. There were too few cases to judge dielectric constant κ. No formation energy or thermal conductivity was compared.", "properties": {"density": {"bar": "met", "least_change_taken_as_resolved": "10%"}, "Young's modulus": {"bar": "missed, with an error in a change of 20%, against a bar of 13% and 44% for predicting no change", "least_change_taken_as_resolved": "22%"}, "refractive index": {"bar": "missed, with an error in a change of 11%, against a bar of 3.5% and 22% for predicting no change", "least_change_taken_as_resolved": "13%"}, "mean bond length": {"bar": "missed, with an error in a change of 2.7% among films, against a bar of 2% and 22% for predicting no change", "least_change_taken_as_resolved": "4%"}, "mean coordination number": {"bar": "missed, with an error in a change of 13% (15% among films), against a bar of 10% and 69% for predicting no change", "least_change_taken_as_resolved": "17%"}}, "failed": {"Tauc gap, between like materials": "an error in a change of 29%, against a bar of 9% and 24% for predicting no change"}}, "atoms_in_the_cell": {"As": 14, "S": 32, "Se": 58}, "density_g_per_cm3": 3.604, "youngs_modulus_gpa": 10.554, "mean_coordination": 2.135, "mean_bond_length_angstrom": 2.298, "formation_energy_ev_per_atom": 0.048, "bulk_modulus_gpa": 9.873, "shear_modulus_gpa": 3.992, "failures": [], "structure_from_the_learned_potential": {"cubic_cell_side_angstrom": 14.559, "positions_angstrom": {"As": [[8.879, 11.592, 8.458], [8.02, 11.557, 5.03], [13.391, 11.642, 9.573], [10.731, 8.574, 8.505], [7.961, 12.118, 1.662], [5.385, 13.931, 1.057], [14.435, 14.26, 11.398], [9.949, 1.441, 7.966], [9.691, 8.043, 5.262], [5.721, 9.976, 7.259], [3.409, 6.908, 7.792], [0.284, 3.975, 9.024], [5.224, 5.428, 4.779], [0.116, 9.768, 5.322]], "S": [[8.274, 13.294, 3.567], [5.846, 3.317, 4.105], [12.92, 4.926, 1.43], [3.171, 0.096, 12.834], [7.097, 8.851, 12.03], [9.503, 12.498, 6.475], [7.916, 9.655, 7.648], [13.025, 1.819, 6.768], [1.311, 2.271, 10.084], [11.718, 13.27, 2.869], [1.793, 0.721, 14.216], [0.601, 3.741, 3.79], [10.12, 9.362, 10.569], [12.752, 8.128, 9.444], [11.423, 0.687, 6.368], [13.058, 10.14, 0.108], [13.343, 14.428, 2.839], [4.78, 1.756, 4.876], [13.011, 2.921, 1.019], [10.234, 3.649, 5.941], [11.198, 10.702, 0.731], [0.732, 10.373, 9.528], [7.764, 7.058, 5.366], [5.695, 1.515, 9.621], [7.553, 13.925, 0.35], [7.016, 12.761, 9.114], [4.12, 6.867, 0.258], [0.361, 13.14, 5.551], [8.579, 8.517, 0.378], [8.175, 3.43, 10.652], [7.912, 9.903, 13.61], [1.401, 5.257, 4.904]], "Se": [[2.422, 1.702, 8.18], [5.562, 11.65, 1.875], [12.58, 9.017, 12.784], [3.097, 6.038, 3.751], [3.828, 3.398, 0.04], [13.349, 3.155, 12.229], [4.607, 4.941, 7.032], [5.905, 6.3, 1.514], [11.709, 5.881, 14.433], [5.662, 2.16, 13.823], [3.198, 1.162, 3.453], [6.994, 5.221, 10.217], [12.259, 3.998, 6.375], [10.339, 3.124, 3.398], [12.538, 0.981, 12.189], [10.758, 6.854, 3.378], [10.51, 14.097, 9.483], [11.096, 12.915, 0.727], [12.7, 3.936, 10.093], [1.59, 9.184, 13.651], [7.949, 0.736, 6.831], [9.67, 4.062, 12.164], [0.931, 8.377, 2.269], [3.094, 9.683, 11.977], [13.424, 6.899, 13.139], [9.436, 10.037, 3.814], [0.587, 13.198, 2.271], [4.955, 8.378, 8.901], [7.577, 2.894, 0.419], [3.247, 5.761, 9.919], [7.814, 5.976, 8.08], [5.626, 8.756, 5.166], [3.693, 12.095, 4.769], [6.584, 2.38, 7.8], [2.28, 12.697, 6.571], [4.097, 5.348, 13.263], [10.91, 2.272, 1.065], [8.222, 4.819, 13.833], [3.47, 9.774, 4.617], [1.228, 1.789, 4.59], [8.849, 7.717, 11.338], [13.997, 7.157, 7.858], [13.177, 7.97, 5.829], [0.97, 5.803, 10.439], [13.152, 12.277, 11.886], [4.214, 12.946, 13.762], [13.393, 11.648, 6.135], [2.432, 9.848, 1.276], [4.028, 0.236, 8.929], [9.272, 5.138, 2.853], [13.733, 9.684, 3.114], [7.087, 8.257, 1.995], [14.282, 13.806, 9.018], [9.18, 14.553, 11.336], [7.523, 12.82, 11.232], [10.091, 6.234, 8.578], [2.271, 11.47, 10.66], [0.525, 13.458, 14.517]]}}, "structure_relaxed_by_dft": {"cubic_cell_side_angstrom": 14.528, "positions_angstrom": {"As": [[8.785, 11.534, 8.85], [8.462, 11.554, 5.326], [13.328, 11.586, 9.376], [11.034, 8.247, 8.323], [8.44, 12.099, 2.051], [5.657, 13.692, 1.405], [14.434, 14.33, 10.949], [9.571, 1.57, 8.11], [9.792, 7.856, 5.273], [5.776, 10.139, 7.359], [3.441, 7.105, 7.802], [0.175, 4.143, 9.117], [5.244, 5.718, 4.514], [14.503, 9.731, 5.166]], "S": [[9.012, 13.263, 3.921], [5.793, 3.59, 3.813], [13.159, 5.427, 1.263], [3.935, 13.401, 12.703], [7.409, 8.164, 11.817], [9.698, 12.483, 6.981], [7.935, 9.65, 7.815], [12.545, 2.3, 7.061], [1.134, 2.396, 10.205], [12.089, 13.653, 2.521], [2.215, 14.293, 13.424], [0.564, 3.756, 4.316], [10.338, 9.097, 10.344], [13.074, 8.1, 9.291], [11.051, 1.076, 6.433], [13.056, 10.121, 0.007], [13.817, 0.048, 2.036], [4.894, 1.973, 4.643], [13.267, 3.372, 1.06], [10.25, 4.98, 6.655], [11.255, 10.762, 0.761], [0.943, 10.685, 9.09], [7.679, 7.305, 5.212], [5.369, 1.352, 9.874], [7.83, 13.874, 0.75], [6.827, 12.579, 9.437], [3.747, 6.038, 0.111], [14.433, 13.116, 5.208], [7.983, 8.83, 0.497], [7.791, 3.507, 10.536], [7.653, 9.663, 13.186], [1.548, 5.11, 5.483]], "Se": [[2.15, 1.579, 8.346], [6.076, 11.668, 2.684], [12.417, 9.389, 12.532], [2.904, 6.244, 4.159], [3.923, 2.594, 13.935], [13.304, 3.195, 12.361], [5.042, 5.271, 6.958], [5.573, 6.216, 1.383], [11.655, 6.224, 14.393], [6.051, 1.663, 13.616], [3.166, 1.32, 3.418], [6.67, 5.345, 10.028], [12.247, 4.331, 6.118], [10.421, 2.933, 3.195], [12.716, 0.928, 12.229], [10.585, 6.75, 3.195], [10.328, 14.414, 9.758], [11.173, 12.963, 0.589], [12.602, 4.15, 10.33], [1.468, 8.883, 13.593], [7.636, 0.645, 7.03], [9.332, 4.094, 12.032], [0.766, 8.133, 2.263], [2.894, 9.417, 11.866], [12.735, 7.012, 12.453], [9.944, 10.034, 4.16], [0.892, 13.04, 1.938], [4.896, 8.51, 8.976], [7.569, 2.805, 0.494], [3.273, 5.702, 9.797], [7.242, 5.99, 7.759], [5.568, 9.064, 5.207], [3.379, 12.314, 4.688], [6.133, 2.175, 7.994], [1.859, 13.138, 6.276], [4.137, 4.728, 12.946], [11.191, 2.633, 0.992], [8.012, 4.784, 13.848], [3.294, 9.95, 4.941], [1.332, 1.743, 4.822], [9.485, 7.405, 11.495], [14.343, 7.137, 7.737], [13.259, 7.768, 5.741], [1.05, 5.961, 10.465], [13.415, 12.23, 11.693], [4.737, 12.146, 14.332], [13.116, 11.532, 6.005], [2.381, 9.462, 1.273], [3.625, 0.084, 9.298], [9.145, 4.902, 3.1], [13.557, 9.567, 2.961], [6.025, 8.545, 1.486], [13.579, 13.898, 8.69], [8.715, 0.409, 11.381], [7.473, 12.916, 11.503], [10.095, 5.982, 8.676], [2.288, 11.406, 10.655], [0.879, 12.674, 14.125]]}}, "run_times": ["melt and quench on a learned NEP in LAMMPS, and an anneal on PET-MAD-S 1.6, 6 runs (96 to 104 atoms): 1,186 to 1,698 s each on 4 vCPUs (AMD EPYC).", "r²SCAN+rVV10 relaxation in VASP, 6 runs (96 to 104 atoms): 786 to 2,395 s each on 16 vCPUs (AMD EPYC, Intel Xeon).", "r²SCAN response to a field in VASP, 3 runs (96 to 104 atoms): 958 to 2,247 s each on 16 vCPUs (AMD EPYC, Intel Xeon).", "r²SCAN+rVV10 force constants in VASP, 3 runs (96 to 104 atoms): 503 to 1,026 s each on 16 vCPUs (AMD EPYC, Intel Xeon).", "r²SCAN+rVV10 elastic constants in VASP, 6 runs (96 to 104 atoms): 847 to 1,847 s each on 16 vCPUs (AMD EPYC, Intel Xeon).", "HSE06 levels in VASP, 4 runs (96 to 104 atoms): 176 to 286 s each on 16 vCPUs (AMD EPYC, Intel Xeon).", "r²SCAN optical spectrum in VASP, 4 runs (96 to 104 atoms): 466 to 1,020 s each on 16 vCPUs (AMD EPYC).", "r²SCAN response to a field in VASP, with no result: 144 s on 16 vCPUs (AMD EPYC)."]}